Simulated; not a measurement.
{"formula": "Ce3AmZr4O14", "space_group": "R-3m", "property": "band gap", "method": {"name": "HSE06, without phonons or spin–orbit coupling", "program": "our DFT code", "known_error": "We have no test on such magnets, and in our tests on four magnetic dioxides of actinides HSE06 missed the measured gap by 0.3 eV on average."}, "notes": ["The least direct gap is taken within one spin.", "With americium this gap may depend on the code: in our one test, of its diiodide, VASP's was 0.4 eV narrower than our DFT code's.", "HSE06 with spin–orbit coupling isn't set up here for magnets.", "Spin–orbit coupling, which is left out, splits a partly filled f shell, and may change this gap markedly.", "Coordinates of k are in the reciprocal axes of the conventional cell.", "The remaining notes are on the crystal's structure and ground state.", "One compound that might be among its lowest competing phases, Ce₅Am₁₁O₂₄ (structure by analogy, space group P1, with 40 atoms in its primitive cell), went uncalculated, so the energy above the hull may be too low.", "Nearly all the compounds of Am from which the hull is built are copies of like elements' compounds, so a missing competing phase is likelier than usual.", "A partly filled 5f shell has several states in r²SCAN, and a calculation can end in one that is up to 0.1 eV per atom above the lowest, with another gap and another ranking of the magnetic orders. In our tests against measurement, r²SCAN bound trivalent americium too weakly, by about 0.8 eV for each Am atom, and tetravalent by 0.4. So it can make americium divalent where it really isn't.", "The ground state's moments on americium are the spins alone, without the orbital moments that spin–orbit coupling brings. In trivalent americium, the usual kind, the orbital moment cancels the spin, so americium may really have no moment.", "r²SCAN puts the filled 5f levels of americium too high and the empty ones too low, so the real gap may be much wider than r²SCAN's, as it was by 1.5 to 2 eV in our tests of three dioxides.", "The ground state's two gaps alone don't show whether spin–orbit coupling has inverted the bands.", "r²SCAN+U can choose the wrong magnetic order, or give one to a crystal that really has none."], "caution": "The crystal's structure or ground state is in some doubt; see the notes after the results.", "structure": {"cell": {"a": 7.58, "c": 18.626}, "sites": [["Ce", "9d", 0.5, 0, 0.5], ["Am", "3a", 0, 0, 0], ["Zr", "3b", 0, 0, 0.5], ["Zr", "9e", 0.5, 0, 0], ["O", "6c", 0, 0, 0.1239], ["O", "18h", 0.1389, 0.8611, 0.4443], ["O", "18h", 0.1395, 0.8605, 0.6945]], "relaxed_in": "r²SCAN+U (U = 1 eV on Ce)", "starting_structure": "a guess, made by putting other elements into another crystal's structure, with its cell estimated from like compounds, by learned potentials and a fit to DFT's volumes"}, "values": {"band_gap_eV": 2.49, "gap_type": "indirect, but nearly direct", "valence_top_at": "Γ", "conduction_bottom_at": "zone-boundary point k = (0, 0, 1.5)", "least_direct_gap_eV": 2.51, "least_direct_gap_at": "Γ", "band_gap_with_spin_orbit_eV": null, "sizes_of_the_largest_moments_within_atomic_spheres_μB": {"Am": 5.42, "Ce": 0.94}}, "ground_state": {"method": "r²SCAN+U", "program": "our DFT code", "energy_above_hull_meV_per_atom": 0, "band_gap_eV": 0.21, "band_gap_with_spin_orbit_eV": 0.29, "magnetic_order": "ferromagnetic", "kind_of_order_is_decided_in_this_method": false}, "notes_on_the_results": {"notes": ["Both edges belong to the majority spin.", "The remaining notes are on the crystal's structure and ground state.", "The magnetic order is undecided, since the lowest states are too close to rank with confidence."]}, "run_times": {"this_property": ["Our DFT code, HSE06 single point with band energies, 3 runs (22 atoms, 3×3×3 k-mesh, bands at 3 k-points, spin-polarised): 3.2 to 4.2 min each on 16 vCPUs (Intel Xeon), summing to 12 min.", "Our DFT code, PBEsol+U single point, 2 runs (22 atoms, 2×2×2 k-mesh, spin-polarised): 16 s to 2.2 min each on 4 vCPUs (Intel Xeon).", "Our DFT code, PBEsol+U search for the lowest filling of the orbitals (22 atoms, 2×2×2 k-mesh, spin-polarised, light settings): 67 s on 4 vCPUs (Intel Xeon).", "Together these used 3.3 vCPU-hours."]}}